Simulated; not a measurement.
{"material": "amorphous Ba₀.₈Ge₀.₂O₁.₂ on GaSb", "family": "amorphous insulators on silicon, germanium and other cubic channels", "design": {"channel": "GaSb", "host": "Ba", "guest": "Ge", "share": 0.2, "nitrogen": 0}, "what": "one periodic stack of amorphous Ba₀.₈Ge₀.₂O₁.₂ and GaSb(001), with two interfaces", "formula": "Ba52Ga48Ge13O90Sb40", "method": "A stack is periodic, with two abrupt interfaces on GaSb(001), and has no native oxide, interlayer, hydrogen or fixed charge. Both of the channel's faces end in Ga. The insulator has just enough extra anions to take the electrons of the faces' cut bonds. The insulator was melted and quenched between the faces by the learned potential PET-MAD, with every mass set to 25 u, under restraints that keep the channel whole, its back bonds free of anions, the anions apart and the film unpolarised. Then r²SCAN relaxed it for up to about eight steps at one k-point, with the channel's inner planes held, and lined up the two sides by the potentials at their atoms. The insulator's edges are medians over 6 cells of the glass alone, which PET-MAD quenched and r²SCAN relaxed. They are from PBE0 with 1/ε∞ of exact exchange, in one snapshot of PET-MAD's zero-point and 300 K vibrations. The channel's edges are HSE06's at r²SCAN's lattice, with the valence edge raised as spin–orbit coupling raises r²SCAN's. The code is our DFT code, but for the channel's lattice and spin–orbit shift and the glass's ε∞, which are VASP's.", "check_against_measurements": {"summary": "This method failed its check, against internal photoemission from one group on 12 channels and photoemission from seven groups on silicon. Between channels, a change in the insulator's conduction edge over the channel's valence edge was 0.68 eV off (root mean square), where 0.5 was allowed and predicting no change gives 0.70. A change of insulator was 0.69 eV off for electrons, against 0.64, and 0.87 for holes, against 0.92. Without silica, both were about twice as far off as predicting no change. Against internal photoemission, the conduction edges of insulators other than silica lay 0.5 eV too low on silicon, on average, and 0.5 eV too high on germanium. Barriers for holes were 0.7 eV too high on average, and Al₂O₃'s and HfO₂'s on silicon 0.9 to 2.3 eV too high. Nine of the alloy channels weren't compared, SiGe among them. The channel's gap, which the barrier for electrons subtracts, is unchecked, as are the density, the permittivity and the bonds.", "properties": {}}, "caveats": ["The potential feels no long-range field, and it sets where the ions near the interface end up, and so the interface's dipole. Melting eight pairs again in r²SCAN moved their mean barriers by up to 0.7 eV, and the standard errors leave that out.", "A stack has a gap if r²SCAN gives it over 0.3 eV at its one k-point. The others are averaged in, and the mean is unsound if they are the majority.", "By our own rule, a cell is partly crystallised if its cations' strongest Bragg peak is over half a perfect crystal's. Glassy ones have 0.15 to 0.4 of it, and some lie between.", "The hybrid's gaps of these glasses can miss those of real films by about 2 eV either way. Silica's is 9.9 eV against a measured 8.9 (Afanas'ev and Stesmans, 2000)."], "this_stack": {"electron_barrier_ev": 1.414, "hole_barrier_ev": 2.741, "r2scan_gap_at_one_k_point_ev": 1.128}, "mean_of_all_stacks": {"electron_barrier_ev": 1.635, "hole_barrier_ev": 2.52, "percent_with_a_gap": 90.0}, "partly_crystallised": false, "strongest_bragg_peak_of_the_cations": 0.213, "mean_atom_of_the_channel_faces": {"bonds_to_insulator_anions": 1.938, "bonds_to_insulator_cations": 0.0, "bonds_along_the_face": 0.0, "share_with_under_four_bonds": 0.062}, "largest_force_left_ev_angstrom": 0.056, "quench_ps": 14.1, "structure_from_learned_potential": {"lattice_angstrom": [[12.272, 0.0, 0.0], [0.0, 12.272, 0.0], [0.0, 0.0, 39.619]], "sites_fractional": [["Ga", 0.0227, 0.0126, 0.3878], ["Ga", 0.2174, 0.2233, 0.3836], ["Ga", 0.9701, 0.4811, 0.3881], ["Ga", 0.2646, 0.7843, 0.3904], ["Ga", 0.4663, 0.9713, 0.3937], ["Ga", 0.7669, 0.2733, 0.3812], ["Ga", 0.5247, 0.5313, 0.3862], ["Ga", 0.7073, 0.7312, 0.3965], ["Sb", 0.1172, 0.3777, 0.3477], ["Sb", 0.374, 0.1198, 0.35], ["Sb", 0.1251, 0.8754, 0.3478], ["Sb", 0.3746, 0.6374, 0.3501], ["Sb", 0.6222, 0.383, 0.3461], ["Sb", 0.877, 0.1204, 0.3488], ["Sb", 0.6155, 0.8724, 0.353], ["Sb", 0.8649, 0.6332, 0.3522], ["Ga", 0.9972, 0.248, 0.3092], ["Ga", 0.2501, 0.0005, 0.3096], ["Ga", 0.9973, 0.7466, 0.3109], ["Ga", 0.2524, 0.503, 0.3109], ["Ga", 0.4982, 0.2489, 0.3104], ["Ga", 0.7465, 0.9967, 0.3114], ["Ga", 0.5001, 0.752, 0.3098], ["Ga", 0.7524, 0.5035, 0.3097], ["Sb", 0.125, 0.125, 0.271], ["Sb", 0.375, 0.375, 0.271], ["Sb", 0.125, 0.625, 0.271], ["Sb", 0.375, 0.875, 0.271], ["Sb", 0.625, 0.125, 0.271], ["Sb", 0.875, 0.375, 0.271], ["Sb", 0.625, 0.625, 0.271], ["Sb", 0.875, 0.875, 0.271], ["Ga", 0.0, 0.0, 0.2323], ["Ga", 0.25, 0.25, 0.2323], ["Ga", 0.0, 0.5, 0.2323], ["Ga", 0.25, 0.75, 0.2323], ["Ga", 0.5, 0.0, 0.2323], ["Ga", 0.75, 0.25, 0.2323], ["Ga", 0.5, 0.5, 0.2323], ["Ga", 0.75, 0.75, 0.2323], ["Sb", 0.125, 0.375, 0.1936], ["Sb", 0.375, 0.125, 0.1936], ["Sb", 0.125, 0.875, 0.1936], ["Sb", 0.375, 0.625, 0.1936], ["Sb", 0.625, 0.375, 0.1936], ["Sb", 0.875, 0.125, 0.1936], ["Sb", 0.625, 0.875, 0.1936], ["Sb", 0.875, 0.625, 0.1936], ["Ga", 0.0, 0.25, 0.1549], ["Ga", 0.25, 0.0, 0.1549], ["Ga", 0.0, 0.75, 0.1549], ["Ga", 0.25, 0.5, 0.1549], ["Ga", 0.5, 0.25, 0.1549], ["Ga", 0.75, 0.0, 0.1549], ["Ga", 0.5, 0.75, 0.1549], ["Ga", 0.75, 0.5, 0.1549], ["Sb", 0.125, 0.125, 0.1162], ["Sb", 0.375, 0.375, 0.1162], ["Sb", 0.125, 0.625, 0.1162], ["Sb", 0.375, 0.875, 0.1162], ["Sb", 0.625, 0.125, 0.1162], ["Sb", 0.875, 0.375, 0.1162], ["Sb", 0.625, 0.625, 0.1162], ["Sb", 0.875, 0.875, 0.1162], ["Ga", 0.9977, 0.0074, 0.0767], ["Ga", 0.2464, 0.2492, 0.0767], ["Ga", 0.9983, 0.5046, 0.078], ["Ga", 0.2527, 0.7447, 0.0783], ["Ga", 0.4976, 0.0072, 0.0763], ["Ga", 0.7465, 0.249, 0.0752], ["Ga", 0.5055, 0.4975, 0.0771], ["Ga", 0.7455, 0.7533, 0.0775], ["Sb", 0.122, 0.3821, 0.0402], ["Sb", 0.3665, 0.124, 0.0359], ["Sb", 0.1312, 0.8767, 0.0413], ["Sb", 0.3805, 0.6235, 0.0398], ["Sb", 0.6173, 0.3701, 0.0347], ["Sb", 0.8776, 0.1315, 0.0342], ["Sb", 0.632, 0.8871, 0.0376], ["Sb", 0.8643, 0.6224, 0.0385], ["Ga", 0.9729, 0.3007, 0.9983], ["Ga", 0.2633, 0.9684, 0.9968], ["Ga", 0.9639, 0.7896, 0.013], ["Ga", 0.2707, 0.4809, 0.0021], ["Ga", 0.4577, 0.2771, 0.9951], ["Ga", 0.7872, 0.9775, 0.9935], ["Ga", 0.477, 0.7789, 0.0047], ["Ga", 0.7587, 0.4814, 0.9971], ["Ba", 0.9186, 0.237, 0.6914], ["O", 0.1838, 0.3573, 0.544], ["Ba", 0.0563, 0.4887, 0.5053], ["Ge", 0.7539, 0.4244, 0.6568], ["O", 0.3063, 0.2206, 0.7111], ["Ba", 0.7145, 0.0171, 0.7554], ["Ge", 0.0081, 0.2574, 0.8718], ["O", 0.3426, 0.2426, 0.503], ["Ba", 0.804, 0.7089, 0.7838], ["Ba", 0.298, 0.0332, 0.6797], ["O", 0.7567, 0.7889, 0.4355], ["Ba", 0.996, 0.078, 0.9456], ["O", 0.4255, 0.7072, 0.7437], ["Ba", 0.5695, 0.2479, 0.807], ["Ba", 0.5804, 0.2928, 0.5356], ["O", 0.1427, 0.5693, 0.7068], ["O", 0.9617, 0.9546, 0.4254], ["O", 0.7821, 0.2925, 0.6399], ["Ba", 0.3978, 0.9681, 0.6007], ["O", 0.8756, 0.2654, 0.8874], ["O", 0.8105, 0.2377, 0.5477], ["O", 0.682, 0.6982, 0.908], ["O", 0.0893, 0.304, 0.6356], ["O", 0.0809, 0.0833, 0.6629], ["O", 0.1222, 0.1166, 0.4029], ["Ba", 0.6931, 0.755, 0.4997], ["Ba", 0.3711, 0.9154, 0.7737], ["O", 0.9597, 0.6177, 0.5485], ["O", 0.1686, 0.009, 0.8075], ["Ba", 0.1206, 0.4652, 0.7643], ["O", 0.283, 0.7645, 0.8077], ["O", 0.6647, 0.4336, 0.7864], ["O", 0.4933, 0.5677, 0.9238], ["O", 0.3511, 0.3739, 0.9809], ["Ba", 0.2978, 0.0813, 0.4498], ["O", 0.6954, 0.5446, 0.9593], ["O", 0.4867, 0.211, 0.9548], ["O", 0.5376, 0.8204, 0.605], ["Ba", 0.2349, 0.4087, 0.6844], ["O", 0.2398, 0.1405, 0.6102], ["Ba", 0.9644, 0.9375, 0.7025], ["Ge", 0.9877, 0.7428, 0.5286], ["O", 0.7748, 0.0793, 0.6984], ["O", 0.2053, 0.571, 0.8903], ["O", 0.6488, 0.9123, 0.5426], ["O", 0.3623, 0.4226, 0.743], ["Ge", 0.6521, 0.8282, 0.5786], ["Ba", 0.868, 0.6922, 0.6041], ["Ba", 0.6058, 0.2027, 0.6746], ["Ba", 0.004, 0.9749, 0.4864], ["O", 0.9769, 0.6197, 0.768], ["Ba", 0.7293, 0.0321, 0.434], ["O", 0.1903, 0.021, 0.9612], ["Ba", 0.2155, 0.8865, 0.855], ["O", 0.0219, 0.5055, 0.4316], ["Ba", 0.2889, 0.7076, 0.6832], ["Ge", 0.873, 0.2217, 0.5076], ["Ba", 0.1514, 0.1296, 0.755], ["Ba", 0.3868, 0.5964, 0.7986], ["Ge", 0.5448, 0.7528, 0.7233], ["O", 0.7522, 0.0231, 0.9514], ["Ba", 0.2402, 0.1894, 0.8366], ["O", 0.0129, 0.1234, 0.5943], ["O", 0.8775, 0.3646, 0.3981], ["O", 0.522, 0.7251, 0.6796], ["O", 0.0031, 0.8493, 0.5583], ["Ba", 0.7265, 0.1033, 0.8861], ["O", 0.2688, 0.868, 0.6379], ["O", 0.0191, 0.2353, 0.8281], ["O", 0.4982, 0.0498, 0.6485], ["O", 0.3734, 0.8705, 0.9843], ["O", 0.3374, 0.5257, 0.6421], ["Ba", 0.4914, 0.3645, 0.9061], ["O", 0.0267, 0.8136, 0.8404], ["Ge", 0.604, 0.6392, 0.9399], ["Ba", 0.9446, 0.6062, 0.6996], ["O", 0.3267, 0.0694, 0.8837], ["Ba", 0.7918, 0.4715, 0.899], ["O", 0.2115, 0.9748, 0.4947], ["O", 0.5301, 0.2614, 0.7349], ["O", 0.807, 0.539, 0.8337], ["O", 0.1966, 0.7189, 0.4261], ["O", 0.9352, 0.6121, 0.9056], ["O", 0.0125, 0.1781, 0.5083], ["O", 0.7583, 0.8819, 0.605], ["Ba", 0.9198, 0.34, 0.5938], ["Ge", 0.2084, 0.4473, 0.8687], ["O", 0.5537, 0.8955, 0.7293], ["O", 0.7988, 0.4247, 0.6993], ["O", 0.2472, 0.2822, 0.4252], ["O", 0.3523, 0.8877, 0.4117], ["Ge", 0.4597, 0.0506, 0.869], ["O", 0.7016, 0.2362, 0.4207], ["Ba", 0.9372, 0.9977, 0.8235], ["Ba", 0.1835, 0.1407, 0.541], ["Ba", 0.2734, 0.785, 0.4808], ["O", 0.2649, 0.4742, 0.4896], ["Ba", 0.8614, 0.7987, 0.9127], ["O", 0.5949, 0.632, 0.8197], ["O", 0.2092, 0.5697, 0.971], ["O", 0.8976, 0.8741, 0.9816], ["Ba", 0.0167, 0.6145, 0.8471], ["O", 0.6186, 0.4199, 0.8559], ["O", 0.8345, 0.514, 0.6329], ["Ba", 0.3225, 0.6779, 0.9351], ["O", 0.6364, 0.6052, 0.4077], ["O", 0.8142, 0.1026, 0.4901], ["Ba", 0.1016, 0.8014, 0.7745], ["O", 0.0534, 0.2631, 0.9616], ["O", 0.5119, 0.0458, 0.4309], ["O", 0.612, 0.4421, 0.6574], ["O", 0.6032, 0.3587, 0.4844], ["O", 0.6659, 0.6857, 0.7352], ["Ba", 0.5334, 0.0075, 0.9576], ["O", 0.9656, 0.7822, 0.6618], ["O", 0.0852, 0.1529, 0.8907], ["Ge", 0.389, 0.2801, 0.7428], ["O", 0.5384, 0.9689, 0.8966], ["O", 0.8929, 0.9025, 0.764], ["O", 0.8867, 0.7925, 0.5003], ["Ba", 0.081, 0.8919, 0.6201], ["Ge", 0.6679, 0.5094, 0.8245], ["Ba", 0.5921, 0.4812, 0.7267], ["O", 0.6882, 0.6955, 0.5661], ["O", 0.1891, 0.9355, 0.7273], ["O", 0.2991, 0.3481, 0.883], ["O", 0.0724, 0.3903, 0.8796], ["Ba", 0.8659, 0.3226, 0.7913], ["O", 0.4061, 0.4072, 0.5494], ["Ba", 0.978, 0.7344, 0.4344], ["O", 0.783, 0.9217, 0.8641], ["Ba", 0.4927, 0.2747, 0.4388], ["Ba", 0.7357, 0.4371, 0.4471], ["Ba", 0.6363, 0.907, 0.6621], ["O", 0.4549, 0.4605, 0.4192], ["O", 0.2107, 0.4685, 0.8251], ["O", 0.5295, 0.1768, 0.8675], ["Ba", 0.5183, 0.6058, 0.6257], ["O", 0.8856, 0.3474, 0.4866], ["O", 0.0922, 0.7155, 0.4988], ["Ba", 0.0514, 0.4871, 0.9413], ["Ba", 0.2906, 0.3755, 0.601], ["Ba", 0.2544, 0.2044, 0.936], ["O", 0.461, 0.9815, 0.8299], ["Ge", 0.3065, 0.3743, 0.5185], ["Ba", 0.6086, 0.815, 0.8575], ["O", 0.3505, 0.2132, 0.7805], ["O", 0.5455, 0.7452, 0.9641], ["Ge", 0.1061, 0.1632, 0.6263], ["O", 0.7536, 0.1576, 0.8007], ["Ba", 0.8383, 0.0193, 0.5624], ["Ba", 0.2565, 0.4986, 0.4252], ["O", 0.0188, 0.2942, 0.7446], ["O", 0.8753, 0.4035, 0.9803], ["Ba", 0.0233, 0.2751, 0.4384]]}, "structure_after_r2scan": {"lattice_angstrom": [[12.272, 0.0, 0.0], [0.0, 12.272, 0.0], [0.0, 0.0, 39.619]], "sites_fractional": [["Ga", 0.0258, 0.0123, 0.387], ["Ga", 0.2214, 0.2235, 0.3829], ["Ga", 0.9747, 0.478, 0.388], ["Ga", 0.2696, 0.7812, 0.39], ["Ga", 0.4707, 0.97, 0.3929], ["Ga", 0.7705, 0.273, 0.3808], ["Ga", 0.531, 0.5285, 0.3865], ["Ga", 0.7148, 0.7283, 0.395], ["Sb", 0.1203, 0.3767, 0.347], ["Sb", 0.3769, 0.1192, 0.3496], ["Sb", 0.129, 0.8742, 0.3477], ["Sb", 0.38, 0.6359, 0.3503], ["Sb", 0.6262, 0.3823, 0.3455], ["Sb", 0.8789, 0.12, 0.3481], ["Sb", 0.6181, 0.8704, 0.3526], ["Sb", 0.8697, 0.6309, 0.352], ["Ga", 0.9981, 0.2485, 0.3089], ["Ga", 0.2514, 0.0012, 0.3094], ["Ga", 0.999, 0.7479, 0.3108], ["Ga", 0.2547, 0.5047, 0.3109], ["Ga", 0.4994, 0.2495, 0.3102], ["Ga", 0.7465, 0.9963, 0.3113], ["Ga", 0.5011, 0.7525, 0.3095], ["Ga", 0.7544, 0.5048, 0.3094], ["Sb", 0.125, 0.125, 0.271], ["Sb", 0.375, 0.375, 0.271], ["Sb", 0.125, 0.625, 0.271], ["Sb", 0.375, 0.875, 0.271], ["Sb", 0.625, 0.125, 0.271], ["Sb", 0.875, 0.375, 0.271], ["Sb", 0.625, 0.625, 0.271], ["Sb", 0.875, 0.875, 0.271], ["Ga", 0.0, 0.0, 0.2323], ["Ga", 0.25, 0.25, 0.2323], ["Ga", 0.0, 0.5, 0.2323], ["Ga", 0.25, 0.75, 0.2323], ["Ga", 0.5, 0.0, 0.2323], ["Ga", 0.75, 0.25, 0.2323], ["Ga", 0.5, 0.5, 0.2323], ["Ga", 0.75, 0.75, 0.2323], ["Sb", 0.125, 0.375, 0.1936], ["Sb", 0.375, 0.125, 0.1936], ["Sb", 0.125, 0.875, 0.1936], ["Sb", 0.375, 0.625, 0.1936], ["Sb", 0.625, 0.375, 0.1936], ["Sb", 0.875, 0.125, 0.1936], ["Sb", 0.625, 0.875, 0.1936], ["Sb", 0.875, 0.625, 0.1936], ["Ga", 0.0, 0.25, 0.1549], ["Ga", 0.25, 0.0, 0.1549], ["Ga", 0.0, 0.75, 0.1549], ["Ga", 0.25, 0.5, 0.1549], ["Ga", 0.5, 0.25, 0.1549], ["Ga", 0.75, 0.0, 0.1549], ["Ga", 0.5, 0.75, 0.1549], ["Ga", 0.75, 0.5, 0.1549], ["Sb", 0.125, 0.125, 0.1162], ["Sb", 0.375, 0.375, 0.1162], ["Sb", 0.125, 0.625, 0.1162], ["Sb", 0.375, 0.875, 0.1162], ["Sb", 0.625, 0.125, 0.1162], ["Sb", 0.875, 0.375, 0.1162], ["Sb", 0.625, 0.625, 0.1162], ["Sb", 0.875, 0.875, 0.1162], ["Ga", 0.9986, 0.0062, 0.0769], ["Ga", 0.2477, 0.2471, 0.0768], ["Ga", 0.9991, 0.5032, 0.078], ["Ga", 0.2547, 0.7421, 0.0787], ["Ga", 0.4997, 0.0051, 0.0763], ["Ga", 0.7468, 0.2476, 0.0754], ["Ga", 0.5071, 0.4956, 0.0772], ["Ga", 0.7471, 0.751, 0.0774], ["Sb", 0.1211, 0.3776, 0.0405], ["Sb", 0.366, 0.1184, 0.0362], ["Sb", 0.1323, 0.8734, 0.0419], ["Sb", 0.3794, 0.6182, 0.04], ["Sb", 0.6159, 0.3652, 0.0347], ["Sb", 0.8765, 0.1277, 0.0347], ["Sb", 0.6313, 0.8818, 0.0375], ["Sb", 0.8624, 0.6159, 0.038], ["Ga", 0.9731, 0.2924, 0.9989], ["Ga", 0.2643, 0.9609, 0.9969], ["Ga", 0.9652, 0.7834, 0.0143], ["Ga", 0.2702, 0.4746, 0.0025], ["Ga", 0.4575, 0.2703, 0.9953], ["Ga", 0.7855, 0.9724, 0.9946], ["Ga", 0.4775, 0.7713, 0.0048], ["Ga", 0.7578, 0.4723, 0.9967], ["Ba", 0.9263, 0.2313, 0.6904], ["O", 0.1887, 0.3495, 0.5418], ["Ba", 0.0652, 0.4847, 0.5035], ["Ge", 0.757, 0.4154, 0.6554], ["O", 0.3075, 0.2108, 0.7124], ["Ba", 0.7234, 0.0074, 0.7547], ["Ge", 0.0105, 0.2509, 0.871], ["O", 0.3508, 0.2345, 0.5019], ["Ba", 0.8079, 0.6997, 0.7817], ["Ba", 0.299, 0.0257, 0.6798], ["O", 0.7632, 0.7889, 0.4338], ["Ba", 0.9983, 0.0673, 0.9467], ["O", 0.4279, 0.6967, 0.7413], ["Ba", 0.5758, 0.2421, 0.8065], ["Ba", 0.5811, 0.2737, 0.5346], ["O", 0.1491, 0.5583, 0.7055], ["O", 0.9661, 0.9574, 0.4253], ["O", 0.7883, 0.2838, 0.639], ["Ba", 0.4041, 0.9667, 0.6001], ["O", 0.8747, 0.2619, 0.8833], ["O", 0.813, 0.23, 0.5469], ["O", 0.6788, 0.6854, 0.908], ["O", 0.0908, 0.2982, 0.6349], ["O", 0.0861, 0.0751, 0.6605], ["O", 0.1265, 0.116, 0.4014], ["Ba", 0.693, 0.7555, 0.4965], ["Ba", 0.377, 0.9121, 0.7741], ["O", 0.9738, 0.6106, 0.5491], ["O", 0.1806, 0.002, 0.8079], ["Ba", 0.1225, 0.4606, 0.7644], ["O", 0.292, 0.7583, 0.8064], ["O", 0.6694, 0.4287, 0.7856], ["O", 0.4885, 0.5573, 0.9233], ["O", 0.3492, 0.3655, 0.9817], ["Ba", 0.2991, 0.0773, 0.4485], ["O", 0.691, 0.5286, 0.9583], ["O", 0.4872, 0.2054, 0.9548], ["O", 0.5378, 0.8109, 0.6026], ["Ba", 0.2438, 0.3995, 0.6845], ["O", 0.2454, 0.1409, 0.609], ["Ba", 0.973, 0.9291, 0.7015], ["Ge", 0.9924, 0.7346, 0.5277], ["O", 0.7841, 0.0679, 0.697], ["O", 0.2012, 0.5659, 0.8912], ["O", 0.6479, 0.9081, 0.5413], ["O", 0.3657, 0.4127, 0.7436], ["Ge", 0.653, 0.8204, 0.5766], ["Ba", 0.8707, 0.6855, 0.6026], ["Ba", 0.6156, 0.1924, 0.675], ["Ba", 0.0044, 0.9662, 0.4865], ["O", 0.9804, 0.615, 0.7649], ["Ba", 0.7351, 0.0293, 0.4322], ["O", 0.1925, 0.0132, 0.961], ["Ba", 0.2272, 0.8771, 0.8547], ["O", 0.0267, 0.5034, 0.4315], ["Ba", 0.2928, 0.6987, 0.6809], ["Ge", 0.8762, 0.215, 0.5069], ["Ba", 0.1526, 0.1243, 0.7569], ["Ba", 0.392, 0.5881, 0.7968], ["Ge", 0.5472, 0.7455, 0.7218], ["O", 0.7517, 0.0142, 0.952], ["Ba", 0.2478, 0.1829, 0.8377], ["O", 0.0195, 0.1192, 0.5923], ["O", 0.8798, 0.3644, 0.3984], ["O", 0.527, 0.7194, 0.6779], ["O", 0.9989, 0.8466, 0.5558], ["Ba", 0.7289, 0.0961, 0.8878], ["O", 0.2727, 0.8662, 0.6364], ["O", 0.0294, 0.2263, 0.8276], ["O", 0.5053, 0.0428, 0.6478], ["O", 0.3741, 0.8632, 0.9842], ["O", 0.3404, 0.5239, 0.6413], ["Ba", 0.494, 0.3555, 0.9054], ["O", 0.0377, 0.8091, 0.8388], ["Ge", 0.6002, 0.6261, 0.9398], ["Ba", 0.9512, 0.5958, 0.6976], ["O", 0.3324, 0.0596, 0.8845], ["Ba", 0.7929, 0.467, 0.8981], ["O", 0.2128, 0.9709, 0.4939], ["O", 0.5337, 0.2531, 0.7342], ["O", 0.8096, 0.5367, 0.8329], ["O", 0.203, 0.7163, 0.4261], ["O", 0.9346, 0.6104, 0.9068], ["O", 0.0155, 0.1702, 0.5076], ["O", 0.7584, 0.8732, 0.6035], ["Ba", 0.9223, 0.3351, 0.592], ["Ge", 0.2079, 0.4432, 0.8691], ["O", 0.5563, 0.8879, 0.7285], ["O", 0.8037, 0.417, 0.6977], ["O", 0.2519, 0.279, 0.4249], ["O", 0.3574, 0.8854, 0.4106], ["Ge", 0.4651, 0.041, 0.8694], ["O", 0.7068, 0.2344, 0.4204], ["Ba", 0.9436, 0.9893, 0.8249], ["Ba", 0.1855, 0.1339, 0.5399], ["Ba", 0.2806, 0.7831, 0.4805], ["O", 0.2762, 0.4678, 0.4889], ["Ba", 0.8524, 0.7935, 0.9172], ["O", 0.5971, 0.6269, 0.8184], ["O", 0.2083, 0.5612, 0.971], ["O", 0.898, 0.8706, 0.9839], ["Ba", 0.017, 0.6128, 0.8488], ["O", 0.6218, 0.4154, 0.8551], ["O", 0.8337, 0.5068, 0.6309], ["Ba", 0.3219, 0.6718, 0.9361], ["O", 0.6413, 0.605, 0.4074], ["O", 0.8174, 0.0961, 0.4893], ["Ba", 0.1061, 0.796, 0.7745], ["O", 0.0529, 0.2538, 0.9622], ["O", 0.5164, 0.0425, 0.4303], ["O", 0.6148, 0.4307, 0.6566], ["O", 0.6095, 0.3472, 0.4846], ["O", 0.6688, 0.6788, 0.7336], ["Ba", 0.531, 0.0018, 0.9581], ["O", 0.9738, 0.7733, 0.6592], ["O", 0.0834, 0.1468, 0.8915], ["Ge", 0.3934, 0.2704, 0.7433], ["O", 0.5457, 0.9615, 0.8971], ["O", 0.901, 0.8964, 0.7641], ["O", 0.8904, 0.7712, 0.498], ["Ba", 0.0855, 0.8865, 0.6174], ["Ge", 0.6708, 0.5049, 0.8237], ["Ba", 0.5972, 0.4729, 0.7258], ["O", 0.6913, 0.6898, 0.5629], ["O", 0.1837, 0.9356, 0.7268], ["O", 0.2988, 0.3443, 0.8836], ["O", 0.072, 0.3846, 0.8795], ["Ba", 0.8711, 0.3151, 0.793], ["O", 0.4115, 0.3955, 0.5494], ["Ba", 0.9828, 0.7305, 0.4337], ["O", 0.7905, 0.9148, 0.8663], ["Ba", 0.4977, 0.2687, 0.4381], ["Ba", 0.74, 0.4335, 0.4481], ["Ba", 0.6424, 0.8982, 0.661], ["O", 0.4635, 0.4573, 0.4198], ["O", 0.2115, 0.4664, 0.8256], ["O", 0.5326, 0.1679, 0.8666], ["Ba", 0.5244, 0.5983, 0.6248], ["O", 0.891, 0.3409, 0.4862], ["O", 0.1016, 0.7135, 0.4992], ["Ba", 0.05, 0.4805, 0.9421], ["Ba", 0.2868, 0.3747, 0.5996], ["Ba", 0.2537, 0.1995, 0.9369], ["O", 0.4655, 0.9673, 0.831], ["Ge", 0.3141, 0.3656, 0.5175], ["Ba", 0.6133, 0.8064, 0.8574], ["O", 0.3593, 0.2039, 0.7814], ["O", 0.5437, 0.7323, 0.9643], ["Ge", 0.1109, 0.1587, 0.6248], ["O", 0.7588, 0.1493, 0.7993], ["Ba", 0.8393, 0.0157, 0.5627], ["Ba", 0.2637, 0.4948, 0.4248], ["O", 0.0207, 0.2894, 0.7445], ["O", 0.8752, 0.3946, 0.9807], ["Ba", 0.0239, 0.2677, 0.4374]]}, "definitions": "The barrier for holes is the channel's valence edge less the insulator's, and that for electrons is the insulator's conduction edge less the channel's. By our own rule, the glass's valence edge passes over one filled level for every 20 anions, which in oxides usually puts it 0.2 to 0.7 eV under the highest, and with nitrogen can put it further. Its conduction edge passes over up to as many empty levels that are spread over fewer than ten atoms.", "run_times": ["r²SCAN and HSE06 on the channel's crystal in our DFT code (8 atoms): 64 s on 16 vCPUs (AMD EPYC).", "melt, quench and vibrations of the glass with PET-MAD, 6 runs (99 atoms): 1,692 to 2,263 s each on 4 vCPUs (AMD EPYC).", "r²SCAN relaxation of the glass in our DFT code, 6 runs (99 atoms): 200 to 810 s each on 16 vCPUs (AMD EPYC, Intel Xeon).", "levels of the glass in our DFT code, once with HSE06 and twice with dielectric-dependent PBE0, 6 runs (99 atoms): 395 to 1,035 s each on 16 vCPUs (AMD EPYC, Intel Xeon).", "melt and quench of the insulator on the channel with PET-MAD, 10 runs (243 atoms): 666 to 3,093 s each on 16 vCPUs (AMD EPYC, Intel Xeon).", "r²SCAN relaxation of the stack in our DFT code, 10 runs (243 atoms): 465 to 885 s each on 16 vCPUs (AMD EPYC, Intel Xeon)."]}